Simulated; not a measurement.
{"formula": "HfO2", "space_group": "Pbca", "property": "band gap under pressure", "method": {"name": "r²SCAN, from cells of slightly less and more volume with the shape and atoms relaxed, at 0 K", "program": "dft", "known_error": "In our tests of r²SCAN on nine mostly stiff crystals without moments, the gap's dE/d ln V was on average 1.0 eV from the measured one and its dE/dP 7 meV per GPa, though a soft crystal's error per GPa can be many times that."}, "notes": ["The slopes leave out spin–orbit coupling, which can change them.", "The remaining notes are on the crystal's structure and ground state.", "A crystal with this formula and space group has been made, but this one began from another, predicted structure, and needn't have the same arrangement of atoms.", "The gap in r²SCAN is typically 20 to 30% too narrow, by our tests."], "caution": "Some of these results are doubtful; see the notes after them.", "values": {"gap_slope_with_pressure_meV_per_GPa": null, "gap_slope_with_log_volume_eV": null, "least_direct_gap_slope_with_log_volume_eV": null, "hydrostatic_bulk_modulus_GPa": 218}, "measured": ["Measured: bulk modulus 220 GPa (at room temperature, by x-ray diffraction under pressure)."], "structure": {"cell": {"a": 5.162, "b": 5.293, "c": 10.143}, "sites": [["Hf", "8c", 0.041, 0.1575, 0.138], ["O", "8c", 0.1716, 0.6642, 0.5329], ["O", "8c", 0.2471, 0.5878, 0.7761]], "relaxed_in": "r²SCAN", "starting_structure": "a calculated one from the Materials Project"}, "ground_state": {"method": "r²SCAN", "program": "dft", "energy_above_hull_meV_per_atom": 10, "band_gap_eV": 4.56, "band_gap_with_spin_orbit_eV": 4.55, "magnetic_order": "none"}, "notes_on_the_results": {"notes": ["With 2% less and more volume (steps of 0.02 in ln V), and the shape and atoms relaxed, the pressure changes by +4.28 and −4.44 GPa, which is a bulk modulus of 218 GPa. Each 1% of volume changes a by 0.15%, b by 0.48% and c by 0.37%.", "The r²SCAN gap changes by +56 meV when squeezed and by −23 meV when stretched. Those make no single slope. The squeezed side alone gives a dE/d ln V of −2.78 eV and the stretched side −1.17, and neither counts as a result.", "The least direct gap changes by +56 meV when squeezed and by −23 meV when stretched. Those make no single slope. The squeezed side alone gives a dE/d ln V of −2.78 eV and the stretched side −1.17, and neither counts as a result.", "The remaining notes are on the crystal's structure and ground state.", "The crystal lies 10 meV per atom above another structure of this formula, a measured one (COD 1528988) in space group P2_1/c."]}, "run_times": {"this_property": ["r²SCAN relaxation in a fixed cell, 8 runs (24 atoms, 144 k-points): from 18 s (1 step) to 33 s (5 steps) on 16 vCPUs (AMD EPYC), summing to 3.6 min.", "r²SCAN single point with band energies, 3 runs (24 atoms, 36 k-points, bands at 22 k-points): 21 to 22 s each on 4 vCPUs (AMD EPYC), summing to 65 s.", "Together these used 62 vCPU-minutes."]}}